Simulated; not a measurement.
{"formula": "HoAu3", "space_group": "Pmmn", "property": "relaxed structure and ground state", "method": {"name": "vdW-DF3-opt2", "program": "VASP 6.6.1", "in_general": "The crystal is relaxed with density functional theory in VASP, a plane-wave PAW code, using vdW-DF3-opt2, a nonlocal van der Waals functional, with spin. DFT starts from a learned potential's guess (PET-MAD or PET-OMat) where that lies near the starting structure, and from the starting structure too where the guess goes far. A few collinear magnetic orders are tried wherever a moment survives, and the relaxation keeps the starting symmetry unless such an order lowers it. All this is at 0 K, for perfectly ordered crystals, without zero-point energy, spin–orbit coupling or a Hubbard U. VASP gives the energies, forces and stresses, and our own optimiser moves the atoms and the cell, with the stress corrected for the finite cutoff.", "caveats": ["Holding 4f in the core can leave false steps in formation energy against La and Lu, which keep it in the valence. We haven't measured them in vdW-DF3-opt2. A frozen 4f shell overstates the lanthanides' contraction. In our r²SCAN tests against measured cells, insulators' volumes were typically 2% too large with Pr or Nd and 1 to 2% too small with Dy to Tm, against 0.5% too large with Y, La or Lu.", "Our PAW files hold the 4f electrons of Ho in the core, as those of a trivalent ion, so its 4f moments and levels are left out unless a method treats that shell by name."]}, "notes": ["Ho is calculated as trivalent, with its 4f electrons held in the core, so their moment and levels are left out.", "Holding 4f in the core can leave false steps in formation energy against La and Lu, which keep it in the valence. We haven't measured them in vdW-DF3-opt2. A frozen 4f shell overstates the lanthanides' contraction. In our r²SCAN tests against measured cells, insulators' volumes were typically 2% too large with Pr or Nd and 1 to 2% too small with Dy to Tm, against 0.5% too large with Y, La or Lu."], "values": {"volume_Å3_per_atom": 19.36, "density_g_per_cm3": 16.2, "formation_energy_eV_per_atom": -0.774, "band_gap_eV": 0.0, "magnetic_order_without_4f_moments": "none"}, "structure": {"origin_choice": 2, "cell": {"a": 4.986, "b": 6.094, "c": 5.098}, "sites": [["Ho", "2a", 0.25, 0.25, 0.1572], ["Au", "2b", 0.25, 0.75, 0.1654], ["Au", "4e", 0.25, -0.0059, 0.6624]], "relaxed_in": "vdW-DF3-opt2", "starting_structure": "a measured one from the Crystallography Open Database", "before_relaxation": {"space_group": "Pmmn", "origin_choice": 2, "cell": {"a": 4.966, "b": 6.06, "c": 5.086}, "sites": [["Ho", "2a", 0.25, 0.25, 0.155], ["Au", "2b", 0.25, 0.75, 0.155], ["Au", "4e", 0.25, 0, 0.655]]}}, "measured": ["Measured at an unlisted temperature: a = 4.966 Å, b = 6.060 Å and c = 5.086 Å (McMasters et al., Journal of the Less Common Metals, 1971; COD 1510499). The relaxed volume is 1.2% larger. In the measured cell, the relaxed fractional coordinates put every atom within 0.06 Å of its measured place."], "notes_on_the_results": {"notes": ["Relaxed HoAu₃: space group Pmmn, 8 atoms in the primitive cell, 19.36 Å³ per atom, 16.20 g/cm³", "Neighbours: Ho has 12 Au at 2.97 to 3.05 Å [anticuboctahedron]. Au1 has 8 Au (2 at 2.94, 2 at 2.96 and 4 at 3.07 Å) and 4 Ho (2 at 2.99 and 2 at 3.05 Å) [anticuboctahedron]. Au2 has 8 Au at 2.94 to 3.12 Å and 4 Ho (1 at 2.97, 1 at 3.01 and 2 at 3.05 Å) [anticuboctahedron].", "Formation energy: −0.774 eV per atom, from hcp Ho (space group P6_3/mmc) and fcc Au (space group Fm-3m).", "Magnetism: no moments. No lower state came from starting with parallel spins. Ho's 4f moment is left out, since its 4f electrons are held in the core.", "Band gap (vdW-DF3-opt2): none, so it is a metal. The density of states at the Fermi level, averaged over about 0.1 eV, is 0.33 per eV per atom."]}, "run_times": {"this_calculation": ["VASP, vdW-DF3-opt2 single point, 4 runs (8 atoms): from 52 s (150 k-points, light settings) to 1.8 min (150 k-points, spin-polarised, light settings) on 16 vCPUs, summing to 5.9 min.", "The learned potential PET-OMat, finite-difference Hessian to precondition DFT's relaxation, 2 runs (8 atoms): 9 to 11 s each on 4 vCPUs (AMD EPYC).", "VASP, vdW-DF3-opt2 relaxation, 2 runs (8 atoms): 4.8 min (120 k-points, 4 steps) and 5.5 min (300 k-points, 3 steps) on 16 vCPUs (AMD EPYC).", "VASP, vdW-DF3-opt2 single point with band energies (8 atoms, 300 k-points, bands at 170 k-points): 2.8 min on 16 vCPUs (AMD EPYC).", "Together these used 5.1 vCPU-hours."]}}